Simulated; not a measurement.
{"formula": "La4SnBi2Te", "space_group": "I-4m2", "property": "relaxed structure and formation energy", "method": {"name": "r²SCAN+rVV10", "program": "dft"}, "notes": ["A learned potential took the relaxation's first steps, and DFT finished it. No distortion of lower symmetry was looked for, except any that an order of spins or orbitals brings, so the crystal may be unstable against one.", "The values with spin–orbit coupling rest on a further run, with no atom moved. All the others leave it out.", "The hull is built from a list of measured and predicted phases of these elements, in the same method. Most of those were relaxed by a learned potential and then loosely by DFT, which in a few left the potential's cell as it was.", "Without spin–orbit coupling, which lowers free atoms of Tl, Pb, Bi and Po, the cohesive energy is too high.", "The states at the Fermi level are averaged over about 0.1 eV.", "A label such as La1 counts that element's sites, in the structure's order.", "Our list of phases has no other structure of this formula, so none was compared."], "values": {"formation_energy_eV_per_atom": -1.364, "energy_above_hull_meV_per_atom": 12, "cohesive_energy_eV_per_atom": 4.86, "band_gap_eV": 0.0, "states_at_fermi_level_per_eV_per_atom": 0.16, "unenhanced_sommerfeld_coefficient_mJ_per_K2_per_mol_of_atoms": 0.37, "density_g_per_cm3": 7.13, "volume_Å3_per_atom": 35.51, "magnetic_order": "none", "formation_energy_with_spin_orbit_eV_per_atom": -1.361, "band_gap_with_spin_orbit_eV": 0.0, "states_at_fermi_level_with_spin_orbit_per_eV_per_atom": 0.15, "dimensions_of_bonding": 3, "is_polar": false, "nearest_neighbours_Å": {"La–Sn": 3.25, "La–Bi": 3.27, "La–Te": 3.29}, "neighbours": {"La1": "1 Sn at 3.25 Å, 3 Bi (2 at 3.29 and 1 at 3.32 Å) and 2 Te at 3.29 Å", "La2": "3 Bi (1 at 3.27 and 2 at 3.29 Å), 2 Sn at 3.29 Å and 1 Te at 3.30 Å", "Sn": "6 La (2 at 3.25 and 4 at 3.29 Å) [octahedron]", "Bi1": "6 La (4 at 3.29 and 2 at 3.32 Å) [octahedron]", "Bi2": "6 La (2 at 3.27 and 4 at 3.29 Å) [octahedron]", "Te": "6 La (4 at 3.29 and 2 at 3.30 Å) [TeLa₆ octahedron]"}, "lowest_mixture_of_other_formulas": [{"formula": "La6Bi5Te", "space_group": "C2/m", "share_of_atoms": 0.6, "formation_energy_eV_per_atom": -1.417, "structure_is_from": "Alexandria"}, {"formula": "La3SnTe2", "space_group": "C2/c", "share_of_atoms": 0.225, "formation_energy_eV_per_atom": -1.605, "structure_is_from": "Alexandria"}, {"formula": "LaSn", "space_group": "Cmcm", "share_of_atoms": 0.175, "formation_energy_eV_per_atom": -0.943, "structure_is_from": "the Materials Project"}], "energy_above_that_mixture_meV_per_atom": 12}, "structure": {"cell": {"a": 6.573, "c": 13.15}, "sites": [["La", "4e", 0, 0, 0.2474], ["La", "4f", 0, 0.5, 0.0011], ["Sn", "2a", 0, 0, 0], ["Bi", "2b", 0, 0, 0.5], ["Bi", "2c", 0, 0.5, 0.25], ["Te", "2d", 0, 0.5, 0.75]], "relaxed_in": "r²SCAN+rVV10", "before_relaxation": {"source": "a calculated one from the Alexandria database", "space_group": "I-4m2", "cell": {"a": 6.593, "c": 13.191}, "sites": [["La", "4e", 0, 0, 0.2476], ["La", "4f", 0, 0.5, 0.0003], ["Sn", "2a", 0, 0, 0], ["Bi", "2b", 0, 0, 0.5], ["Bi", "2c", 0, 0.5, 0.25], ["Te", "2d", 0, 0.5, 0.75]]}}, "notes_on_the_results": {"notes": ["The formation energy is relative to double hcp La, grey Sn, rhombohedral Bi and trigonal Te.", "No lower state came from starting with parallel spins.", "It has no gap, as the valence and conduction bands overlap, by at least 0.58 eV.", "With spin–orbit coupling it has no gap, as the valence and conduction bands overlap by at least 0.55 eV. Without it there is none, as they overlap by at least 0.58 eV. The two overlaps come from different k-points, so a change in them needn't all be the coupling's."], "on_the_method": {"known_error": "On compounds with a large volume per atom in our tests, it missed measured formation enthalpies by 0.06 eV per atom and volumes by 1.7% on average. Its competing phases and elements may have used any of our builds. Put on one zero, their energies agreed within 0.13 meV per atom in nine of ten, but about one magnetic run in fifty ended in another state."}}, "run_times": {"relaxation_and_ground_state": ["The learned potential PET-MAD, first guess at the structure, which DFT may not use (8 atoms): 9 s on 4 vCPUs (AMD EPYC).", "r²SCAN+rVV10 single point, 4 runs (8 atoms): from 10 s (32 k-points, spin-polarised) to 25 s (147 k-points, spin-polarised, light settings) on 4 vCPUs (AMD EPYC), summing to 75 s.", "r²SCAN+rVV10 relaxation, 2 runs (8 atoms): 13 s (147 k-points, 5 steps) and 13 s (392 k-points, 4 steps) on 16 vCPUs (AMD EPYC).", "r²SCAN+rVV10 single point with band energies, 2 runs (8 atoms, 147 k-points): 15 s (bands at 90 k-points) and 26 s (bands at 278 k-points) on 16 vCPUs (AMD EPYC).", "r²SCAN+rVV10 single point with band energies, 2 runs (8 atoms, 147 k-points, bands at 12 k-points): 21 to 23 s each on 4 vCPUs (AMD EPYC).", "r²SCAN+rVV10 single point with density of states (8 atoms, 75 k-points, 600-point k-mesh for the density of states): 32 s on 4 vCPUs (AMD EPYC).", "r²SCAN+rVV10+SOC single point with density of states (8 atoms, 75 k-points, 600-point k-mesh for the density of states): 35 s on 16 vCPUs (AMD EPYC).", "r²SCAN+rVV10+SOC single point with band energies (8 atoms, 75 k-points, bands at 11 k-points): 19 s on 16 vCPUs (AMD EPYC).", "Together these used 43 vCPU-minutes."]}}